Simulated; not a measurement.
{"material": "amorphous Al₄₆Hf₂₇Ti₂₇ oxide", "family": "amorphous high-κ oxides", "design": {"base": "Al", "second": "Hf", "second_percent": 27, "third": "Ti", "third_percent": 27, "fourth": null, "fourth_percent": 0, "nitrogen": 0}, "nominal_atomic_percent": {"Al": 16.61, "Hf": 9.75, "O": 63.9, "Ti": 9.75}, "method": "One cell of this glass, which learned potentials quenched from the melt and DFT then relaxed. One cell's values scatter about the glass's. Springs kept the hot anions from pairing. So fast a quench leaves more disorder than a real glass has, and the composition may really crystallise or unmix. VASP then calculated the cells in r²SCAN+rVV10 at one k-point, without spin. A cell counts as relaxed if no force is over 0.15 eV/Å. A learned potential proposes how the ions follow a strain or a field, and directions in which it slides are pinned. That can leave one cell's modulus a fifth too high. The moduli are Voigt's averages, an upper bound. Neighbours are counted within 1.32 times the cation's usual distance to its three nearest anions, and their means are over the cations. The mean bond length averages each kind of bond's median. The formation energy is from the elements' crystals and molecules, whose runs had their own cutoff and k-meshes, with no correction. The electrons' responses are plain r²SCAN's. The spectrum is of independent electrons on a finer mesh, with the empty bands raised by HSE06's shift. Tauc's line is fitted where α is 30,000 to 200,000 per cm, and no gap is given where it ends well below the cells' lowest transitions. The index is at 633 nm, from ε∞ in a finite field, with that spectrum's dispersion.", "check_against_measurements": {"summary": "Against measurements on dense films and bulk glasses of oxides and oxynitrides, this method's mean error, and its root-mean-square error in a change, were: density 1% low and 5% (45 cases); Young's modulus 18% low and 21% (29 cases); index 1% high and 3% (34 cases); dielectric constant κ 3% low and 37% (76 cases); Tauc gap 13% low and 23% (31 cases, and 1 with no value). Over amorphous materials of all sorts, they were 1% high and 2% for 50 bond lengths, and 1% high and 13% for 53 coordination numbers. No formation energy or thermal conductivity was compared.", "properties": {"density": {"bar": "met", "least_change_taken_as_resolved": "12%"}, "Young's modulus": {"bar": "missed, with an error in a change of 21% (23% among films), against a bar of 11% and 64% for predicting no change", "least_change_taken_as_resolved": "26%"}, "refractive index": {"bar": "missed, with an error in a change of 4.1% among films, against a bar of 3.5% and 19% for predicting no change", "least_change_taken_as_resolved": "7%"}, "dielectric constant κ": {"bar": "missed, with an error in a change of 37% (45% among films), against a bar of 15% and 90% for predicting no change", "least_change_taken_as_resolved": "57%"}, "Tauc gap": {"bar": "missed, with an error in a change of 23%, against a bar of 9% and 39% for predicting no change", "least_change_taken_as_resolved": "26%"}, "mean bond length": {"bar": "missed, with an error in a change of 2.7% among films, against a bar of 2% and 22% for predicting no change", "least_change_taken_as_resolved": "4%"}, "mean coordination number": {"bar": "missed, with an error in a change of 13% (15% among films), against a bar of 10% and 69% for predicting no change", "least_change_taken_as_resolved": "17%"}}}, "atoms_in_the_cell": {"Al": 16, "Hf": 10, "O": 64, "Ti": 10}, "density_g_per_cm3": 5.35, "youngs_modulus_gpa": 115.229, "mean_coordination": 5.361, "mean_bond_length_angstrom": 1.947, "formation_energy_ev_per_atom": -3.373, "static_dielectric_constant": 19.218, "refractive_index": 1.989, "tauc_gap_ev": 4.136, "bulk_modulus_gpa": 105.464, "shear_modulus_gpa": 43.717, "electronic_dielectric_constant": 3.823, "hse06_gap_between_levels_at_gamma_ev": 4.199, "failures": [], "structure_from_the_learned_potential": {"cubic_cell_side_angstrom": 10.503, "positions_angstrom": {"Al": [[2.022, 0.859, 9.828], [1.668, 5.604, 6.448], [4.124, 3.027, 7.42], [9.82, 9.474, 4.766], [3.537, 0.118, 7.483], [7.306, 8.46, 1.26], [2.336, 3.507, 4.462], [10.267, 4.413, 3.867], [0.087, 1.406, 3.215], [6.47, 4.763, 0.083], [2.266, 2.539, 1.755], [7.21, 6.085, 7.918], [9.909, 9.316, 10.014], [2.027, 8.115, 5.562], [5.472, 9.062, 3.626], [4.367, 7.001, 1.099]], "Hf": [[2.22, 8.215, 9.677], [9.573, 4.486, 8.575], [9.424, 3.02, 1.021], [7.414, 0.95, 2.998], [7.323, 2.348, 8.346], [2.503, 0.408, 4.786], [4.19, 6.344, 3.991], [5.064, 1.854, 0.096], [6.805, 4.249, 5.551], [4.796, 7.715, 6.944]], "O": [[8.376, 1.364, 1.36], [3.712, 4.354, 8.519], [1.06, 7.562, 1.505], [3.247, 9.172, 6.274], [7.741, 5.393, 9.465], [1.161, 1.984, 4.596], [2.482, 3.904, 0.659], [2.859, 10.016, 8.99], [6.561, 2.612, 4.154], [9.001, 8.9, 6.172], [1.84, 0.796, 6.905], [4.117, 1.622, 8.502], [3.125, 1.393, 0.612], [0.818, 7.215, 6.5], [1.39, 10.399, 2.896], [5.946, 5.75, 6.62], [7.841, 4.12, 7.294], [1.005, 9.556, 5.22], [6.497, 0.815, 9.568], [9.809, 8.101, 3.699], [0.017, 4.529, 10.435], [6.309, 10.399, 4.648], [6.877, 9.534, 2.543], [9.058, 8.734, 0.918], [8.56, 4.902, 4.544], [9.277, 0.386, 3.89], [0.801, 10.232, 10.374], [10.048, 5.563, 2.464], [6.402, 8.818, 10.345], [3.259, 2.179, 3.268], [3.169, 6.463, 5.908], [5.035, 3.655, 1.39], [5.463, 6.132, 0.175], [3.359, 8.497, 0.855], [3.251, 5.985, 2.129], [5.332, 9.854, 7.412], [6.581, 7.758, 7.956], [5.619, 1.384, 2.049], [5.26, 7.851, 4.955], [2.702, 3.368, 6.333], [9.973, 2.87, 7.217], [8.686, 9.385, 8.755], [0.28, 8.04, 9.064], [6.153, 5.257, 3.704], [7.491, 0.821, 7.097], [3.815, 9.847, 3.448], [9.526, 2.937, 3.187], [2.201, 6.135, 10.237], [3.977, 4.303, 4.251], [3.523, 7.495, 8.435], [7.674, 4.235, 1.417], [1.511, 4.036, 2.85], [4.098, 1.087, 5.886], [5.777, 2.807, 6.728], [1.552, 2.427, 9.021], [5.132, 7.614, 2.556], [6.026, 3.338, 9.596], [8.836, 2.784, 9.557], [7.833, 6.958, 2.074], [0.61, 1.95, 1.541], [1.036, 4.877, 7.927], [0.981, 4.716, 5.105], [2.45, 7.691, 3.857], [8.975, 6.337, 7.527]], "Ti": [[9.785, 7.928, 7.407], [7.764, 5.352, 2.869], [5.003, 3.01, 3.027], [1.588, 5.471, 1.483], [2.216, 4.45, 9.425], [6.844, 9.531, 8.794], [9.837, 7.444, 2.134], [5.936, 0.736, 6.145], [2.431, 8.969, 2.479], [1.18, 2.451, 7.181]]}}, "structure_relaxed_by_dft": {"cubic_cell_side_angstrom": 10.49, "positions_angstrom": {"Al": [[1.992, 0.848, 9.837], [1.675, 5.597, 6.439], [4.125, 2.961, 7.357], [9.8, 9.444, 4.75], [3.535, 0.115, 7.49], [7.268, 8.429, 1.27], [2.335, 3.504, 4.449], [10.221, 4.391, 3.903], [0.094, 1.391, 3.211], [6.481, 4.76, 0.086], [2.273, 2.53, 1.736], [7.205, 6.052, 7.914], [9.878, 9.283, 10.002], [2.023, 8.113, 5.558], [5.476, 9.067, 3.613], [4.327, 6.98, 1.076]], "Hf": [[2.198, 8.19, 9.643], [9.576, 4.537, 8.615], [9.417, 3.034, 1.048], [7.421, 0.962, 2.996], [7.383, 2.359, 8.317], [2.495, 0.412, 4.812], [4.2, 6.334, 3.969], [5.07, 1.845, 0.041], [6.77, 4.264, 5.544], [4.807, 7.7, 6.92]], "O": [[8.382, 1.36, 1.349], [3.759, 4.302, 8.48], [1.028, 7.442, 1.465], [3.244, 9.191, 6.246], [7.764, 5.434, 9.495], [1.153, 1.99, 4.596], [2.495, 3.89, 0.64], [2.827, 10.003, 8.978], [6.568, 2.652, 4.097], [8.946, 8.863, 6.133], [1.84, 0.818, 6.908], [4.134, 1.606, 8.505], [3.129, 1.382, 0.605], [0.819, 7.2, 6.493], [1.39, 10.385, 2.916], [5.911, 5.765, 6.619], [7.802, 4.182, 7.326], [0.982, 9.555, 5.252], [6.526, 0.821, 9.508], [9.831, 8.079, 3.676], [0.043, 4.579, 10.48], [6.275, 10.428, 4.623], [6.896, 9.521, 2.554], [9.018, 8.676, 0.898], [8.537, 4.865, 4.588], [9.266, 0.37, 3.876], [0.786, 10.19, 10.384], [9.947, 5.52, 2.506], [6.353, 8.823, 10.355], [3.239, 2.163, 3.256], [3.162, 6.464, 5.869], [5.012, 3.632, 1.37], [5.442, 6.107, 0.174], [3.326, 8.48, 0.834], [3.245, 5.968, 2.134], [5.333, 9.836, 7.418], [6.583, 7.735, 7.964], [5.616, 1.36, 2.016], [5.255, 7.866, 4.935], [2.691, 3.368, 6.318], [9.916, 2.878, 7.273], [8.676, 9.389, 8.732], [0.258, 8.008, 9.055], [6.161, 5.337, 3.763], [7.526, 0.846, 7.022], [3.825, 9.87, 3.446], [9.509, 2.911, 3.204], [2.287, 6.127, 10.214], [3.989, 4.29, 4.234], [3.481, 7.497, 8.366], [7.649, 4.223, 1.433], [1.498, 4.042, 2.834], [4.093, 1.125, 5.921], [5.798, 2.789, 6.713], [1.541, 2.415, 9.011], [5.098, 7.635, 2.523], [6.077, 3.331, 9.582], [8.841, 2.838, 9.586], [7.785, 6.934, 2.08], [0.617, 1.945, 1.541], [1.058, 4.868, 7.927], [0.976, 4.706, 5.105], [2.439, 7.727, 3.844], [8.975, 6.337, 7.524]], "Ti": [[9.761, 7.931, 7.38], [7.761, 5.339, 2.888], [4.993, 2.95, 2.992], [1.578, 5.447, 1.464], [2.282, 4.447, 9.39], [6.829, 9.494, 8.797], [9.803, 7.4, 2.117], [5.943, 0.724, 6.154], [2.472, 8.99, 2.483], [1.151, 2.465, 7.181]]}}, "run_times": ["melt and quench on the learned potential PET-MAD-S 1.6 (with VASP's single points, to correct its pressure), 6 runs (97 to 102 atoms): 2,945 to 9,471 s each on 4 vCPUs (AMD EPYC, Intel Xeon).", "r²SCAN+rVV10 relaxation in VASP, 6 runs (97 to 102 atoms): 522 to 3,463 s each on 16 vCPUs (AMD EPYC, Intel Xeon).", "r²SCAN response to a field in VASP, 4 runs (97 to 102 atoms): 1,042 to 2,124 s each on 16 vCPUs (AMD EPYC, Intel Xeon).", "r²SCAN+rVV10 force constants in VASP, 4 runs (97 to 102 atoms): 422 to 1,188 s each on 16 vCPUs (AMD EPYC, Intel Xeon).", "r²SCAN+rVV10 elastic constants in VASP, 6 runs (97 to 102 atoms): 854 to 2,165 s each on 16 vCPUs (AMD EPYC, Intel Xeon).", "HSE06 levels in VASP, 4 runs (97 to 102 atoms): 171 to 273 s each on 16 vCPUs (AMD EPYC, Intel Xeon).", "r²SCAN optical spectrum in VASP, 4 runs (97 to 102 atoms): 605 to 858 s each on 16 vCPUs (AMD EPYC)."]}